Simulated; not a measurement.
{"formula": "Ba5Co5O13Cl", "space_group": "C2/m", "property": "Bader charges", "method": {"name": "r²SCAN+U (U = 2.3 eV on Co), with Bader's analysis of the density", "program": "our DFT code", "known_error": "In our tests on over 100 crystals, our DFT code's and VASP's mean charges of an element differed by 0.01 e in the median, and by about 0.3 e at most, in perchlorates, where our DFT code's match a calculation with all the electrons."}, "notes": ["Sites are numbered by element in the order of the structure's list, and are given only where an element's atoms differ by 0.05 e or more.", "A Bader charge is not an oxidation state: in a salt it's usually smaller, and in an alloy it also counts how the atoms share the space.", "Our own script averages the atoms' charges, and gives any maximum of the density on a bond between two like atoms of a non-metal or metalloid to those atoms.", "The remaining notes are on the crystal's structure and ground state.", "In our tests on oxides, the gap in r²SCAN with a U missed measured ones by 0.5 eV on average, and was about as often too wide as too narrow.", "r²SCAN+U can choose the wrong magnetic order, or give one to a crystal that really has none.", "With a U, an order of the d orbitals can distort a crystal far more than it really does."], "structure": {"cell": {"a": 9.899, "b": 5.669, "c": 24.381, "beta": 90.15}, "sites": [["Ba", "4i", 0.0012, 0, 0.2431], ["Ba", "4i", 0.3323, 0, 0.4605], ["Ba", "4i", 0.3326, 0, 0.0392], ["Ba", "4i", 0.3335, 0, 0.6282], ["Ba", "4i", 0.3334, 0, 0.8731], ["Co", "2a", 0, 0, 0], ["Co", "2c", 0, 0, 0.5], ["Co", "4i", 0.0015, 0, 0.8975], ["Co", "4i", 0.0015, 0, 0.6022], ["Co", "4i", 0.3329, 0, 0.1755], ["Co", "4i", 0.334, 0, 0.3244], ["Cl", "4i", 0.3341, 0, 0.7496], ["O", "4i", 0.1474, 0, 0.5504], ["O", "4i", 0.1476, 0, 0.95], ["O", "4i", 0.1626, 0, 0.1486], ["O", "4i", 0.1696, 0, 0.3555], ["O", "4i", 0.3263, 0, 0.2525], ["O", "8j", 0.071, 0.2189, 0.0491], ["O", "8j", 0.0705, 0.2186, 0.4509], ["O", "8j", 0.0737, 0.2407, 0.8489], ["O", "8j", 0.0773, 0.2438, 0.6496]], "relaxed_in": "r²SCAN+U (U = 2.3 eV on Co)", "starting_structure": "a measured one from the Crystallography Open Database"}, "values": {"mean_charges_e": {"Ba": 1.6, "Co": 1.58, "Cl": -0.8, "O": -1.16}, "charges_of_unlike_sites_e": {"Co1": 1.62, "Co2": 1.62, "Co3": 1.51, "Co4": 1.52, "Co5": 1.57, "Co6": 1.69, "O1": -1.16, "O2": -1.17, "O3": -1.22, "O4": -1.16, "O5": -1.1, "O6": -1.15, "O7": -1.13, "O8": -1.22, "O9": -1.16}, "mean_basin_volumes_Å3": {"Ba": 22.2, "Co": 7.8, "Cl": 27.2, "O": 12.7}}, "ground_state": {"method": "r²SCAN+U", "program": "our DFT code", "energy_above_hull_meV_per_atom": 4, "magnetic_order": "ferrimagnetic", "kind_of_order_is_decided_in_this_method": false}, "notes_on_the_results": {"notes": ["The remaining notes are on the crystal's structure and ground state.", "The crystal's relaxation began in space group P6_3/mmc with 48 atoms in the primitive cell, and didn't keep that symmetry.", "One structure of this formula that might lie lower, Ba₅Co₅O₁₃Cl (from the Materials Project, space group P6_3/mmc, with 48 atoms in its primitive cell), went uncalculated, so the energy above the hull may be too low.", "The magnetic order is undecided, since a search that included doubled cells couldn't be completed, and an order in one may lie lower. Within the cell too, the lowest states are too close to rank with confidence.", "Against the structure on which the magnetic orders were first compared, the lowest one's relaxation shifts atoms by up to 0.17 Å."]}, "run_times": {"this_property": ["Our DFT code, r²SCAN+U single point with Bader charges (48 atoms, 60 k-points, spin-polarised): 5.2 min on 16 vCPUs (AMD EPYC)."]}}